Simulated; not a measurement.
{"formula": "Cs7Fe2O8", "space_group": "P2_1/c", "property": "refractive index and optical absorption", "method": {"name": "r²SCAN+U by independent particles, moved to HSE06's gap, without excitons, local fields, phonons or spin–orbit coupling", "program": "dft", "known_error": "We have no test on magnets, and in our tests on 54 other crystals with direct gaps over 1.2 eV, it missed the refractive index measured below the gap by 3% on average."}, "notes": ["HSE06 can hold up moments and open a false gap in a compound that is really a metal, as many with one d electron or a mixed valence are.", "The onsets share the error of HSE06's gap. In our tests on 44 magnetic insulators of 3d metals, HSE06 missed the measured gap, mostly an edge of absorption, by 0.7 eV on average, and was usually too wide.", "Coordinates of k are in the reciprocal axes of the conventional cell.", "The remaining notes are on the crystal's structure and ground state.", "In our tests on oxides, the gap in r²SCAN with a U missed measured ones by 0.5 eV on average, and was about as often too wide as too narrow.", "r²SCAN+U can choose the wrong magnetic order, or give one to a crystal that really has none."], "caution": "Some of these results are doubtful; see the notes after them.", "structure": {"cell": {"a": 6.632, "b": 11.084, "c": 21.747, "beta": 92.32}, "sites": [["Cs", "4e", 0.1024, 0.0561, 0.1251], ["Cs", "4e", 0.114, 0.6675, 0.8039], ["Cs", "4e", 0.1992, 0.0594, 0.451], ["Cs", "4e", 0.2798, 0.7167, 0.1334], ["Cs", "4e", 0.307, 0.1074, 0.9665], ["Cs", "4e", 0.3735, 0.5039, 0.2872], ["Cs", "4e", 0.394, 0.1459, 0.61], ["Fe", "4e", 0.2236, 0.1662, 0.2914], ["Fe", "4e", 0.2194, 0.726, 0.4722], ["O", "4e", 0.0044, 0.696, 0.9365], ["O", "4e", -0.0078, 0.5885, 0.2314], ["O", "4e", 0.1789, 0.2158, 0.8403], ["O", "4e", 0.2111, 0.6153, 0.5323], ["O", "4e", 0.3124, 0.641, 0.4076], ["O", "4e", 0.3355, 0.2414, 0.2324], ["O", "4e", 0.3675, 0.049, 0.3216], ["O", "4e", 0.3658, 0.6547, 0.0093]], "relaxed_in": "r²SCAN+U (U = 2.5 eV on Fe)", "starting_structure": "a calculated one from the Materials Cloud three-dimensional crystals database, as copied in the data set Massive Atomic Diversity"}, "values": {"refractive_index_at_long_wavelengths": 1.91, "electronic_permittivity": 3.66, "refractive_index_at_589_nm": 2.02, "refractive_index_at_589_nm_by_polarisation": {"at 39° from a": 1.9, "along b": 2.04, "at 42° from c": 2.1}, "birefringence_at_long_wavelengths": 0.079, "birefringence_at_589_nm": 0.201, "abbe_number": null, "onset_of_direct_absorption_at_1_per_μm_eV": 1.57, "onset_above_band_gap_eV": 0.01, "onset_of_direct_absorption_at_10_per_μm_eV": 2.3, "direct_absorption_at_589_nm_per_μm": 0.21, "efficiency_of_an_ideal_solar_cell_0.5_μm_thick_by_direct_absorption_percent": 24.6}, "ground_state": {"method": "r²SCAN+U", "program": "dft", "energy_above_hull_meV_per_atom": 0, "magnetic_order": "ferromagnetic", "kind_of_order_is_decided_in_this_method": false}, "notes_on_the_results": {"notes": ["Every transition is moved up by 1.14 eV, which makes the least direct gap 1.56 eV, as in HSE06. That is also its band gap.", "The transition across r²SCAN+U's least direct gap, at the zone-boundary point k = (0.5, 0, 0), is forbidden or nearly so: its Kane energy 2|p|²/m is under 0.01 eV. The first transition at that point whose mean Kane energy is 1 eV or more lies 3.06 eV higher.", "The polarisations' onsets lie close together: their spread, from where one reaches 1 per μm to where all do, is 0.07 eV.", "Up to 9 eV, the mean ε₂, smoothed by 0.1 eV, has 7 peaks, of which the lowest in energy and the most prominent are 1.1 at 1.7 eV, 1.0 at 3.8 eV, 3.1 at 5.1 eV and 3.7 at 7.9 eV.", "Light of 589 nm lies above the direct gap, so the index there is the real part of a complex one, which we haven't tested and which can change fast with the wavelength. The mean index rises by 0.0321 from 656 to 486 nm, for an Abbe number of 32.0, which doesn't count, since the crystal absorbs at or near those wavelengths.", "Sunlight (AM1.5G) offers 26.9 mA/cm² above the band gap of 1.56 eV, of which a film 500 nm thick on a mirror, with no reflection at its front, absorbs 21.3. With only the radiative loss of a perfect absorber with that gap, a film's efficiency would be 24.6%. That is as uncertain as the absorption near the edge.", "The shift exceeds the gap that it corrects, so the strength of the absorption near the edge is uncertain. Where that absorption is strong, the index is uncertain too, even at long wavelengths. In a magnet one shift for all transitions is crude, and those within an ion's own shell, which colour many such crystals, are missing.", "The remaining notes are on the crystal's structure and ground state.", "The magnetic order is undecided, since the lowest states are too close to rank with confidence."]}, "run_times": {"this_property": ["HSE06 single point (68 atoms, 4 k-points, spin-polarised): 3.0 min on 32 vCPUs (Intel Xeon).", "r²SCAN+U single point with independent-particle optics (68 atoms, 36 k-points, 18-point k-mesh for the optics, 633 bands, k·p interpolation between the k-points, spin-polarised): 4.5 min on 16 vCPUs (AMD EPYC).", "r²SCAN+U single point with independent-particle optics (68 atoms, 36 k-points, 1 k-point for the optics, 123 empty bands, spin-polarised): 17 min on 16 vCPUs (Intel Xeon).", "Together these used 7.2 vCPU-hours."]}}